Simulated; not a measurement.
{"formula": "La2Cu4GaAl", "space_group": "P-3m1", "property": "Bader charges", "method": {"name": "r²SCAN, with Bader's analysis of the density", "program": "our DFT code", "known_error": "In our tests on over 100 crystals, our DFT code's and VASP's mean charges of an element differed by 0.01 e in the median, and by about 0.3 e at most, in perchlorates, where our DFT code's match a calculation with all the electrons."}, "notes": ["Sites are numbered by element in the order of the structure's list, and are given only where an element's atoms differ by 0.05 e or more.", "A Bader charge is not an oxidation state: in a salt it's usually smaller, and in an alloy it also counts how the atoms share the space.", "Our own script averages the atoms' charges, and gives any maximum of the density on a bond between two like atoms of a non-metal or metalloid to those atoms.", "Electrons between the atoms, as in an electride, count as an atom's unless the density has a maximum there."], "values": {"mean_charges_e": {"La": 1.4, "Cu": -0.87, "Ga": -0.35, "Al": 1.04}, "charges_of_unlike_sites_e": {"Cu1": -1.22, "Cu2": -0.53}, "mean_basin_volumes_Å3": {"La": 24.5, "Cu": 18.8, "Ga": 19.9, "Al": 13.5}}, "structure": {"cell": {"a": 4.241, "c": 10.108}, "sites": [["La", "2d", "1/3", "2/3", 0.2495], ["Cu", "2d", "1/3", "2/3", 0.5444], ["Cu", "2d", "1/3", "2/3", 0.9541], ["Ga", "1a", 0, 0, 0], ["Al", "1b", 0, 0, 0.5]], "relaxed_in": "r²SCAN", "starting_structure": "a calculated one from the Open Quantum Materials Database"}, "ground_state": {"method": "r²SCAN", "program": "our DFT code", "energy_above_hull_meV_per_atom": 38, "magnetic_order": "none"}, "run_times": {"this_property": ["Our DFT code, r²SCAN single point with Bader charges (8 atoms, 576 k-points): 26 s on 4 vCPUs (AMD EPYC)."]}}